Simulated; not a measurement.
{"formula": "Rb2CuCl5", "space_group": "I4mm", "property": "refractive index and optical absorption", "method": {"name": "r²SCAN+rVV10 by independent particles, moved to HSE06's gap, without excitons, local fields, phonons or spin–orbit coupling", "program": "dft"}, "notes": ["The onsets share the error of HSE06's gap. In our one test on a compound with trivalent Cu, Ag or Au, the mixed-valent AgO, HSE06's gap was a few tenths of an eV narrower than the measured one, though it often overstates other metals' gaps between d levels."], "caution": "Some of these results are doubtful; see the notes after them.", "values": {"refractive_index_at_long_wavelengths": 2.52, "electronic_permittivity": 6.35, "refractive_index_at_589_nm": 1.22, "refractive_index_at_589_nm_by_polarisation": {"across c": 1.32, "along c": 0.98}, "birefringence_at_long_wavelengths": 0.71, "birefringence_at_589_nm": 0.34, "abbe_number": null, "onset_of_direct_absorption_at_1_per_μm_eV": 1.33, "onset_above_band_gap_eV": 0.22, "onset_of_direct_absorption_at_10_per_μm_eV": 1.39, "direct_absorption_at_589_nm_per_μm": 32, "efficiency_of_an_ideal_solar_cell_0.5_μm_thick_by_direct_absorption_percent": 25.8}, "structure": {"cell": {"a": 6.986, "c": 9.195}, "sites": [["Rb", "4b", 0, 0.5, 0], ["Cu", "2a", 0, 0, 0.2236], ["Cl", "2a", 0, 0, 0.9499], ["Cl", "8c", 0.2226, 0.2226, 0.2537]], "relaxed_in": "r²SCAN+rVV10", "starting_structure": "a calculated one from the Alexandria database"}, "ground_state": {"method": "r²SCAN+rVV10", "program": "dft", "energy_above_hull_meV_per_atom": 33, "magnetic_order": "none"}, "notes_on_the_results": {"notes": ["The shift to HSE06's gap, of 0.77 eV, is probably set by d or f levels. It would then be false for the other transitions, and this spectrum far from the real one.", "Every transition is moved up by 0.77 eV, which makes the least direct gap 1.32 eV, as in HSE06. The band gap in HSE06 is 1.11 eV, and without phonons nothing is absorbed between the two.", "The transition across r²SCAN+rVV10's least direct gap, at Γ, is forbidden or nearly so: its Kane energy 2|p|²/m is under 0.01 eV. No transition at that point up to 3.0 eV higher has a mean Kane energy of 1 eV. But absorption is strong just above that gap, so the transition across the least direct gap doesn't describe the edge.", "The polarisations' onsets lie close together: their spread, from where one reaches 1 per μm to where all do, is 0.01 eV.", "Up to 8 eV, the mean ε₂, smoothed by 0.1 eV, has 5 peaks, of which the lowest in energy and the most prominent are 14 at 1.6 eV, 1.0 at 3.9 eV, 1.2 at 4.3 eV and 3.0 at 4.8 eV.", "Light of 589 nm lies above the direct gap, so the index there is the real part of a complex one, which we haven't tested and which can change fast with the wavelength. The mean index rises by 0.1235 from 656 to 486 nm, for an Abbe number of 1.8, which doesn't count, since the crystal absorbs at or near those wavelengths.", "Sunlight (AM1.5G) offers 44.0 mA/cm² above the band gap of 1.11 eV, of which a film 500 nm thick on a mirror, with no reflection at its front, absorbs 34.4 by direct transitions. With only the radiative loss of a perfect absorber with that gap, a film's efficiency would be 25.8%. That is as uncertain as the absorption near the edge.", "The shift exceeds the gap that it corrects, so the strength of the absorption near the edge is uncertain.", "If this gap lies between the filled and the empty d levels of Cu, HSE06 may overstate it, since in pyrite it sets such levels over 1 eV farther apart than GW does (Zhang and Jiang, 2021, Front. Chem. 9, 747972). The onsets would then be too high, and the index too low.", "In hindsight, the test on AgO probably shows no error of HSE06's.", "The remaining notes are on the crystal's structure and ground state.", "In r²SCAN+rVV10, a gap as narrow as this crystal's is often half the real one, or less."], "on_the_method": {"known_error": "In our test on pyrite, in which so large a shift was set by d levels, this method put the edge of absorption over 1 eV too high."}}, "run_times": {"this_property": ["HSE06 single point with band energies (8 atoms, 75 k-points, bands at 4 k-points): 14 s on 16 vCPUs (AMD EPYC).", "r²SCAN+rVV10 single point with independent-particle optics (8 atoms, 144 k-points, 72-point k-mesh for the optics, 77 bands, k·p interpolation between the k-points): 32 s on 4 vCPUs (AMD EPYC).", "r²SCAN+rVV10 single point with independent-particle optics (8 atoms, 144 k-points, 1 k-point for the optics, 13 empty bands): 29 s on 4 vCPUs (AMD EPYC).", "Together these used 7.8 vCPU-minutes."]}}